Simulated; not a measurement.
{"formula": "ZnAs", "space_group": "Pbca", "property": "an insulator's quasiparticle gap, with spin–orbit coupling", "method": {"name": "G₀W₀ with spin–orbit coupling, starting from the crystal as relaxed in r²SCAN", "program": "dft", "run_in": "G₀W₀ with spin–orbit coupling", "as_run": ["G₀W₀ from r²SCAN, by the DFT code, on the structure that r²SCAN relaxed in the DFT code, with the screening's full dependence on frequency and without phonons. Each band edge is then moved as spin–orbit coupling moves it in r²SCAN."], "by_quantity": ["band gap, least direct gap: G₀W₀ from r²SCAN, plus r²SCAN's shift by spin–orbit coupling"], "in_general": "One step of many-body perturbation theory corrects the band edges, usually r²SCAN's. With elements beyond Ni, each then moves as spin–orbit coupling moves it in r²SCAN. Excitons and phonons are left out. On 23 heavy-atom crystals it missed measured gaps by 0.2 eV on average and 0.9 at worst, mostly too wide. Beyond those, CsF's was 0.8 too narrow. Copper's filled d levels make gaps about 1 eV too narrow, probably partly because our basis is incomplete. The DFT code calculates the quasiparticle levels, and r²SCAN's with and without the coupling. Our own scripts extrapolate the first in plane waves and k-points, interpolate them onto the crystal's denser bands, and add the coupling's effect.", "caveats": ["No parameter was fitted to measurement, but r²SCAN is G₀W₀'s usual start here because it came nearest to measured gaps in tests, which may have included this crystal."]}, "notes": ["G₀W₀ from r²SCAN, by the DFT code, on the structure that r²SCAN relaxed in the DFT code, with the screening's full dependence on frequency and without phonons. Each band edge is then moved as spin–orbit coupling moves it in r²SCAN."], "caution": "Some of these results are doubtful; see the notes after them.", "values": {"band_gap_by_G₀W₀_plus_r²SCAN's_shift_by_spin–orbit_coupling_in_eV": 0.88, "least_direct_gap_by_G₀W₀_plus_r²SCAN's_shift_by_spin–orbit_coupling_in_eV": 1.32, "excess_of_the_least_direct_gap_over_the_band_gap_by_G₀W₀_plus_r²SCAN's_shift_by_spin–orbit_coupling_in_eV": 0.45}, "structure": {"cell": {"a": 5.676, "b": 7.24, "c": 7.563}, "sites": [["Zn", "8c", 0.0361, 0.1149, 0.1333], ["As", "8c", 0.1367, 0.5738, 0.8991]], "relaxed_in": "r²SCAN", "starting_structure": "a measured one from the Crystallography Open Database"}, "notes_on_the_results": {"notes": ["Band gap in G₀W₀, with spin–orbit coupling: 0.88 eV, indirect, from a point near k = (0.45, 0, 0) to a point near k = (0.28, 0.24, 0.13). At their nearest, the two edges' k-points lie 0.30 Å⁻¹ apart. The least direct gap is 1.32 eV, at a point near k = (0.47, 0, 0). Here k is in the reciprocal axes of the conventional cell. Without the coupling the band gap is 0.88 eV. The steps and the error that follow are of that gap.", "In r²SCAN, G₀W₀'s two edge states lie 0.62 eV apart. With bare exact exchange in place of r²SCAN's exchange and correlation they would lie 5.6 eV apart, so screening takes back 4.7 eV. The quasiparticles' weights Z are 0.77 at the top and 0.78 at the bottom.", "Convergence: 16 k-points, with the screening and the empty bands cut off at 100 eV, give an unconverged 0.86 eV. Extrapolating the mesh, from 8 and 16 points, changes that by −0.01 eV. Extrapolating the basis, by runs with harder PAW files and cutoffs of up to 260 eV on a coarser mesh, and by a remainder that is fitted to higher cutoffs in small cells, changes it by +0.04 eV. An edge lies between the mesh's points, where the correction is interpolated. The numerical error is about ±0.08 eV, mostly from carrying the basis's effect from the coarser mesh to the edge states."], "on_the_method": {"caveats": ["An edge lies between the mesh's points, where the correction is interpolated. The numerical error is about ±0.08 eV, mostly from carrying the basis's effect from the coarser mesh to the edge states."], "uncertainty_of_the_calculation": {"band gap": "0.08 eV"}}}, "run_times": {"this_calculation": ["G₀W₀@r²SCAN quasiparticle energies with their ground state, 4 runs (16 atoms): from 8 s (2 k-points, 814 bands, 100 eV screening cutoff) to 30 s (2 k-points, 1,636 bands, 165 eV screening cutoff) on 4 vCPUs (AMD EPYC), summing to 71 s.", "G₀W₀@r²SCAN quasiparticle energies with their ground state, 2 runs (16 atoms): 30 s (16 k-points, 814 bands, 100 eV screening cutoff) and 45 s (2 k-points, 3,099 bands, 260 eV screening cutoff) on 16 vCPUs (AMD EPYC).", "r²SCAN single point with band energies, 2 runs (16 atoms, 72 k-points): 8 s (bands at 2 k-points) and 9 s (bands at 5 k-points) on 4 vCPUs (AMD EPYC).", "r²SCAN+SOC single point with band energies (16 atoms, 48 k-points, with a search for the band edges over many further k-points): 47 s on 16 vCPUs (AMD EPYC).", "Together these used 38 vCPU-minutes."]}}